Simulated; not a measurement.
{"what": "the Al 2p and C 1s XPS lines at a defect", "defect": "Al in place of Si", "passivant": "H", "place": "3.1 Å into the 4H-SiC from interface 1, the Si face, (0001), of 4H-SiC under nitrided SiO₂", "stack": "nitrided SiO₂ on the polar faces of 4H-SiC", "model": "The clean cell has 283 atoms and is 11.1 × 11.1 Å in the plane. It repeats 15 Å of 4H-SiC and 12 Å of amorphous SiO₂, with no vacuum. In the plane the 4H-SiC has r²SCAN's lattice constant (a = 3.078 Å). The film is one small, fully bonded network of about 2.3 g/cm³, which stands in for the glass. It has five N atoms near interface 1, but its band edges and permittivity are taken as the pure oxide's. Interface 1 has six Si–O and five Si–N bonds to the film, with one C adatom on three Si. Interface 2 has three C–Si and three C–O bonds to the film, with eight threefold N atoms in place of C. The cell is one of 48 networks that were annealed by switching bonds under a model of springs, with three H atoms on chosen sorts of site. The learned potential PET-MAD relaxed the lowest, and r²SCAN chose among eight for a low energy, a clean gap, a small field in the channel and a usual density. The cell was aged until 47 anneals and pushes with PET-MAD proposed nothing that r²SCAN put 0.01 eV lower. r²SCAN then relaxed its atoms and its period. A real interface has many local structures, and this is only one.", "method": "XPS binding energies by ΔSCF in VASP 6.6.1, with plane waves to 420 eV and PAW potentials, in the screened hybrid HSE06, the meta-GGA r²SCAN and the GGA PBEsol, each self-consistent. A binding energy is the total energy with one core electron taken from one atom, less the ground state's, with the atoms held. The valence electrons relax about the hole. The hole is spherical and has no spin, and the other core electrons are frozen, so there are no multiplets, spin–orbit splittings, satellites or widths. The structures were relaxed beforehand in our DFT code's HSE06. The runs have the one k-point (¼, ¼, ¼). The electron leaves the cell, and the hole's periodic images are removed by this study's own solution of Komsa and Pasquarello's model, with the layers' calculated optical permittivities. That leaves a lone hole at its nearest interface, with the thick layer on each side going on for ever, and with any layer of under 8.5 Å between them as it is. No layer has free carriers. The defect has the lowest form that a search found near its site, from starts that were built by rule or proposed by learned potentials. It's named as it was built, and its bonds show what it became. Only a few of the added and near atoms have a hole. Most near ones were picked for a bond to an added atom or for the largest change of their potential in our DFT code, so they aren't typical. Each charge has the spin that a search for lower electronic states found in our DFT code, and keeps it with the hole. Of the charges that stayed at the defect, those given are up to three that HSE06 has lowest as the Fermi level crosses the gap of 4H-SiC, with the one at its top, and the neutral one of a bare O vacancy. None under −4 was tried, and those over +4 only for some impurities and added protons. The defect's own images are removed by that model too, with static permittivities, and its cell is lined up with the clean stack at the far atoms. The PAW files are Al_GW, C, H, N, O and Si_GW. VASP's warning from BRMIX comes once, as a charged cell's run starts from neutral atoms' densities, and is harmless there. Where mixing didn't settle, a run went on by direct minimisation, and any error from FEXCP is that first try's.", "known_errors": "Against measurements, this study's HSE06 values (r²SCAN's at metals) were off on average by 0.32 eV (28.4%) in 55 shifts of atoms at interfaces or defects (with the right sign in 50 of the 51 of 0.3 eV or more), 0.33 eV (12.1%) in 16 shifts between layers (with the right sign in 16 of the 16 of 0.3 eV or more) and 0.42 eV (42% of a typical shift of 1 eV) in 38 lines counted from another element's or from a metal's Fermi level. Our marks are 25% with nine right signs in ten for each of the first two groups, and 0.5 eV for the third. By those, the first misses. Without GeO₂'s values, whose miss led us to change Ge's PAW file, the first group was 0.29 eV (26.6%) off, and the first misses. 49 more measured values have no calculated one. A measured peak's assignment to a bonding is itself often inferred, and some were measured on another shell, as Ga's and Ge's 3d. As a test of the frozen core, HSE06's shifts between gas molecules were set against all-electron ΔSCF in PySCF: Al 2p was, on average over 2 shifts, 0.15 eV (12%) off; C 1s was, on average over 6 shifts, 0.09 eV (2%) off, mostly too large. In r²SCAN, a cell of twice the area moved six shifts in three clean stacks by up to 0.04 eV (4% of a shift of 1 eV), and a 4 × 4 mesh of k-points by up to 0.01. A shift between two layers includes this model's interface dipole. Its error can only be judged from the band offsets, which have the functional's own error too. Over this study's defects the size checks average 0.02, 0.03 and 0.07 eV at charges 0, ±1 and ±2 (about 9, 3 and 6% of the initial-state changes), though far-reaching forms have none. At ±3 and ±4, where few have one, the correction for the defect's images averages 0.4 eV (25%). No higher charge has one, so those are the least sure. ", "conventions": "A shift is positive where the binding energy is higher, and counts from a layer's mean line in the clean stack: C 1s from that of the 4H-SiC. A mean line is that of the layer's regular inner atoms, with their mean initial state and the mean screening of up to three of them. A shift's initial-state part is that of the core's Kohn–Sham level in the ground state, and its final-state part is the rest, which comes from how the hole is screened. Each binding energy is calculated as a difference from the same line in a gas, and put on an absolute scale by the measured Al 2p at 79.33 eV in Al(C₅H₇O₂)₃ (as given in Schaaf, Lawrence Berkeley Laboratory preprint LBL-4176, 1975, on an old scale that is probably about 0.2 eV low) and C 1s at 290.91 eV in CH₄ (as given in Huang, J. Chem. Theory Comput., 20, 7990, 2024). A shift uses no measured value. The valence edge of 4H-SiC is its bulk's, at the layer's middle in the clean stack, in each functional's own bands, and a crystal's includes spin–orbit coupling. Its distance from this cell's last filled level is our DFT code's, with r²SCAN's for PBEsol. A measurement from the Fermi level is higher by that level's height over the edge. An IAO charge is an atom's charge in our DFT code's intrinsic atomic orbitals, in HSE06, without the hole. Atoms keep their numbers in the clean stack. A depth counts from the plane that divides two layers, which an interface's own atoms can lie on either side of. Interface 1 is the Si face, (0001), of 4H-SiC under nitrided SiO₂. Interface 2 is the C face, (000-1), of 4H-SiC under nitrided SiO₂. Added atoms follow the last. A change is an atom's binding energy with the defect, less its own in the clean stack. Places in Å count from the defect's centre, with z across the layers.", "mean_lines_of_the_clean_stack": [{"line": "C 1s", "layer": "4H-SiC", "inner_atoms": 60, "of_which_a_hole_counts_in_the_mean": 1, "shift_eV": "the zero", "C 1s binding energy from the valence edge of 4H-SiC, eV": {"HSE06": 281.51, "r²SCAN": 281.8, "PBEsol": 282.26}, "standard_deviation_of_their_initial_state_shifts_in_PBEsol_eV": 0.09, "slope_of_the_layer's_initial_state_shifts_along_z_in_PBEsol_eV_per_nm": -0.12, "part of the line that is screening by the other layers, in the continuum model, eV": 0.04}], "the_same_atoms_in_the_clean_stack": [{"atom": "C151", "place": "1.2 Å into the 4H-SiC from interface 1", "bonds_angstrom": {"Si167": 1.877, "Si172": 1.908, "Si166": 1.925, "Si136": 1.987}, "iao_charge": -1.03, "C 1s shift, eV": {"HSE06": 0.42, "r²SCAN": 0.4, "PBEsol": 0.38}, "parts_of_PBEsol's_shift_eV": {"initial_state": 0.39, "final_state": -0.01}}, {"atom": "C122", "place": "3.9 Å into the 4H-SiC from interface 1", "bonds_angstrom": {"Si107": 1.859, "Si137": 1.868, "Si139": 1.883, "Si136": 1.89}, "iao_charge": -1.08, "C 1s shift, eV": {"HSE06": -0.22, "r²SCAN": -0.22, "PBEsol": -0.21}, "parts_of_PBEsol's_shift_eV": {"initial_state": -0.24, "final_state": 0.03}}], "with_the_defect": [{"charge": "0", "net_spin_moment_mu_B": 0, "Fermi levels at which our DFT code's HSE06 has it lowest of the charges that stayed at the defect, in eV over the valence edge of 4H-SiC where that layer comes nearest, in a gap of 3.13 eV": [0.0, 3.13], "place": "1.5 Å into the 4H-SiC from interface 1", "new_bonds_angstrom": {"C121–Al284": 1.91, "C122–Al284": 1.91, "C131–Al284": 1.92, "C151–H285": 1.11}, "atoms_with_a_hole": [{"atom": "Al284", "which": "added", "place": "3.5 Å into the 4H-SiC from interface 1", "bonds_angstrom": {"C122": 1.91, "C121": 1.914, "C131": 1.92}, "bond_angles_degrees": [115, 115, 117], "iao_charge": 0.89, "Al 2p binding energy from the valence edge of 4H-SiC, eV": {"HSE06": 72.01, "r²SCAN": 72.37, "PBEsol": 72.66}}, {"atom": "C151", "which": "bonded to the added H", "place": "0.6 Å into the 4H-SiC from interface 1", "bonds_angstrom": {"H285": 1.11, "Si167": 1.88, "Si172": 1.901, "Si166": 1.911}, "iao_charge": -1.06, "C 1s shift, eV": {"HSE06": 0.68, "r²SCAN": 0.71, "PBEsol": 0.62}, "parts_of_PBEsol's_shift_eV": {"initial_state": 0.34, "final_state": 0.28}, "change_eV": {"HSE06": 0.26, "r²SCAN": 0.31, "PBEsol": 0.24}, "parts_of_PBEsol's_change_eV": {"initial_state": -0.05, "final_state": 0.29}}, {"atom": "C122", "which": "bonded to the added Al", "place": "4.0 Å into the 4H-SiC from interface 1", "bonds_angstrom": {"Si137": 1.832, "Si107": 1.837, "Si139": 1.85, "Al284": 1.91}, "iao_charge": -1.15, "C 1s shift, eV": {"HSE06": -0.73, "r²SCAN": -0.72, "PBEsol": -0.69}, "parts_of_PBEsol's_shift_eV": {"initial_state": -0.72, "final_state": 0.03}, "change_eV": {"HSE06": -0.51, "r²SCAN": -0.5, "PBEsol": -0.48}, "parts_of_PBEsol's_change_eV": {"initial_state": -0.49, "final_state": 0.01}}], "near_atoms_angstrom": {"C151": [0.01, 0.0, 0.9], "H285": [-0.03, 0.04, 2.0], "Al284": [0.03, -0.04, -2.01], "Si166": [-1.24, 1.44, 0.73], "Si167": [1.83, 0.46, 0.9], "Si172": [-0.42, -1.85, 0.94], "C121": [-1.77, -0.57, -2.39], "C131": [1.37, -1.37, -2.34], "C122": [0.52, 1.74, -2.5], "O237": [2.2, 0.55, 2.51], "N185": [-0.39, -2.21, 2.67], "Si139": [2.15, 2.17, -1.73], "Si144": [-2.96, 0.7, -1.77], "C181": [-0.86, 2.91, 1.98], "Si137": [-0.82, 2.91, -2.06], "Si106": [-1.7, -0.56, -4.27], "Si116": [1.33, -1.32, -4.24], "Si107": [0.49, 1.67, -4.33], "C91": [0.03, -0.08, -4.89]}, "PBEsol's initial-state changes of the near atoms' lines, with no hole, eV": {"C151 1s": -0.05, "Si166 2p": 0.06, "Si167 2p": 0.12, "Si172 2p": 0.08, "C121 1s": -0.44, "C131 1s": -0.36, "C122 1s": -0.49, "O237 1s": -0.01, "N185 1s": -0.1, "Si139 2p": -0.06, "Si144 2p": -0.11, "C181 1s": -0.08, "Si137 2p": -0.11, "Si106 2p": -0.04, "Si116 2p": 0.0, "Si107 2p": -0.07, "C91 1s": 0.13}}], "agreement_of_the_functionals_on_the_changes": {"margin": 0.1, "all methods": {"on_each_atom's_sign": {"agree": 2, "disagree": 0}, "on_each_pair's_order": {"agree": 1, "disagree": 0}}, "r²SCAN against HSE06": {"on_each_atom's_sign": {"agree": 2, "disagree": 0}, "on_each_pair's_order": {"agree": 1, "disagree": 0}, "mean_difference": 0.03, "mean_absolute_difference_as_percent_of_the_mean_size": 7.8, "mean_absolute_difference_in_changes_between_atoms_as_percent_of_their_mean_size": 5.2}, "PBEsol against HSE06": {"on_each_atom's_sign": {"agree": 2, "disagree": 0}, "on_each_pair's_order": {"agree": 1, "disagree": 0}, "mean_difference": 0.005, "mean_absolute_difference_as_percent_of_the_mean_size": 6.5, "mean_absolute_difference_in_changes_between_atoms_as_percent_of_their_mean_size": 6.5}}, "median minutes for one hole on 32 CPUs, with each functional starting from the last one's orbitals": {"PBEsol": 3.5, "r²SCAN": 4.3, "HSE06": 21.8}, "run_times": ["single points of the ground state in VASP, in PBEsol, then r²SCAN, then HSE06, 2 runs (283 to 284 atoms): 1,804 to 2,586 s each on 32 vCPUs (AMD EPYC, Intel Xeon).", "single points with a core hole in VASP, in PBEsol, then r²SCAN, then HSE06, 6 runs (283 to 284 atoms): 1,577 to 2,035 s each on 32 vCPUs (AMD EPYC)."]}